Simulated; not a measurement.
{"formula": "AgAuCd2", "space_group": "Fm-3m", "property": "phonon-limited electrical resistivity", "method": {"name": "An attempt at harmonic phonons and their coupling to the electrons by linear response in r²SCAN, without spin–orbit coupling", "program": "dft", "known_error": "In our tests, several metals that have been made had an imaginary phonon in PBEsol, and of the 48 that didn't, three had one in r²SCAN."}, "values": {"resistivity_300K_microohm_cm": null}, "structure": {"cell": {"a": 6.691}, "sites": [["Ag", "4a", 0, 0, 0], ["Au", "4b", 0.5, 0.5, 0.5], ["Cd", "8c", 0.25, 0.25, 0.25]], "relaxed_in": "r²SCAN", "starting_structure": "a measured one from the Crystallography Open Database"}, "ground_state": {"method": "r²SCAN", "program": "dft", "energy_above_hull_meV_per_atom": 3, "magnetic_order": "none"}, "notes_on_the_results": {"notes": ["No value is given. In r²SCAN it has an imaginary harmonic phonon, of 2.3i meV at q = (1, 0, 0) in the reciprocal axes of the cell that is given. The crystal may distort, or be held by its atoms' own motion, or the functional may be wrong. A mode this small can also come from too few k-points. Over the two modes of that frequency, Cd has 43% of the atoms' mean square displacement, Ag 31% and Au 26%. Of the mean square motion between Cd and its nearest neighbours (Au and Ag), nearly all is across the bonds. Spin–orbit coupling is left out, which may matter with Au."]}, "run_times": {"this_property": ["r²SCAN single point (4 atoms, 5×5×5 k-mesh): 5 s on 4 vCPUs (Intel Xeon).", "r²SCAN relaxation, 2 runs (4 atoms, 3 steps): 8 s (8×8×8 k-mesh) and 15 s (14×14×14 k-mesh) on 4 vCPUs (Intel Xeon).", "r²SCAN DFPT electron–phonon coupling with its ground state, Boltzmann resistivity and Eliashberg equations, completed despite an imaginary phonon (4 atoms, 432 k-points, 16-point q-mesh, 16,000-point fine k- and q-mesh): 6.6 min on 16 vCPUs (AMD EPYC).", "Together these used 1.8 vCPU-hours."]}}